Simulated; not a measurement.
{"formula": "BaSn2S3", "space_group": "P2_1/m", "property": "band gap under pressure", "method": {"name": "r²SCAN+rVV10, from cells of slightly less and more volume with the shape and atoms relaxed, at 0 K", "program": "dft", "known_error": "In our tests of r²SCAN on nine mostly stiff crystals without moments, the gap's dE/d ln V was on average 1.0 eV from the measured one and its dE/dP 7 meV per GPa, though a soft crystal's error per GPa can be many times that."}, "notes": ["The slopes leave out spin–orbit coupling, which can change them.", "The remaining notes are on the crystal's structure and ground state.", "The gap in r²SCAN+rVV10 is typically 20 to 30% too narrow, by our tests."], "caution": "The crystal's structure or ground state is in some doubt; see the notes after the results.", "values": {"gap_slope_with_pressure_meV_per_GPa": -38.5, "gap_slope_with_log_volume_eV": 1.35, "least_direct_gap_slope_with_log_volume_eV": 1.35, "hydrostatic_bulk_modulus_GPa": 35.0}, "structure": {"cell": {"a": 6.162, "b": 13.522, "c": 11.844, "beta": 100.9}, "sites": [["Ba", "2e", 0.1207, 0.25, 0.476], ["Ba", "4f", 0.2067, 0.0782, 0.871], ["Sn", "2e", 0.6169, 0.25, 0.7933], ["Sn", "2e", 0.8427, 0.25, 0.1009], ["Sn", "4f", 0.2212, 0.5511, 0.4488], ["Sn", "4f", 0.4547, 0.1142, 0.2266], ["S", "2e", 0.2484, 0.25, 0.0701], ["S", "2e", 0.5725, 0.25, 0.3785], ["S", "2e", 0.9597, 0.25, 0.7174], ["S", "4f", 0.0876, 0.0792, 0.2897], ["S", "4f", 0.2576, 0.6069, 0.0505], ["S", "4f", 0.408, 0.0714, 0.6138]], "relaxed_in": "r²SCAN+rVV10", "starting_structure": "a measured one from the Crystallography Open Database"}, "ground_state": {"method": "r²SCAN+rVV10", "program": "dft", "energy_above_hull_meV_per_atom": 0, "band_gap_eV": 1.53, "band_gap_with_spin_orbit_eV": 1.52, "magnetic_order": "none"}, "notes_on_the_results": {"notes": ["With 2% less and more volume (steps of 0.02 in ln V), and the shape and atoms relaxed, the pressure changes by +0.74 and −0.66 GPa, which is a bulk modulus of 35.0 GPa. Each 1% of volume changes a by 0.30%, b by 0.36% and c by 0.33%, and the angles too.", "The r²SCAN+rVV10 gap changes by −28 meV when squeezed and by +26 meV when stretched, so dE/d ln V is 1.35 eV and dE/dP is −38.5 meV per GPa.", "The gap stays direct, so the least direct gap has nearly the same slope.", "The remaining notes are on the crystal's structure and ground state.", "Learned potentials relaxed some other structures of this formula and put them higher, and DFT didn't calculate them, so one may still be lower."]}, "run_times": {"this_property": ["r²SCAN+rVV10 relaxation in a fixed cell, 7 runs (36 atoms, 54 k-points): from 32 s (1 step) to 1.8 min (6 steps) on 16 vCPUs (AMD EPYC), summing to 9.2 min.", "r²SCAN+rVV10 single point with band energies, 3 runs (36 atoms, 12 k-points, bands at 22 k-points): 22 to 26 s each on 16 vCPUs (AMD EPYC), summing to 72 s.", "Together these used 2.8 vCPU-hours."]}}